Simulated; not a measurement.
{"series": "MoO2F2* → MoO2F* + F*, on the clean faces of conductors", "what_changes": "the face", "about": "These values are gathered from the members' own records, and the series may have further members that aren't given here. A pair of members is compared in the methods that have both. The methods disagree on it if two put it in opposite orders, each by more than any stated margin, and it's otherwise too close to tell if one is within that margin. Signs are counted likewise. A percentage is null where the mean size is within the margin. Agreement between methods doesn't show that they're right.", "quantities": [{"quantity": "the reaction's energy, in eV", "methods_and_checks": ["Plane-wave PAW DFT. rev-vdW-DF2 made the structures and vibrations, from starts that learned potentials proposed, and r²SCAN+rVV10, optB88-vdW and RPBE are single points on those structures. optB88-vdW is close kin to rev-vdW-DF2, so their agreement shows little, and RPBE has no dispersion, so it binds large fragments too weakly. A star marks what is adsorbed. Each fragment is alone in its cell on a clean face, where a film that grows is crowded and rough. Energies are electronic, with no zero-point energy unless they say so. Against 9 binding energies of H, O and small molecules on Ru, Rh and Ir, derived from measurements, the mean absolute error was 0.33 eV (29% of the mean size) in rev-vdW-DF2, 0.49 (43%) in r²SCAN+rVV10, 0.33 (29%) in optB88-vdW and 0.29 (25%) in RPBE. In rev-vdW-DF2, all of them were too strong. RPBE's error is mostly that of NH₃ and two alkanes, which it binds too weakly or not at all. In rev-vdW-DF2, 7 differences between them of over 0.2 eV (0.61 on average) were 25% off, and 100% had the right sign. So rev-vdW-DF2 missed our pass mark (0.2 eV and 25%, with differences under 50% off and 85% right in sign). Trends between faces are barely tested. No measured case had a halogen, a precursor or a large ligand, or was on Mo or a compound. In all 26 whole reactions that were checked against tabulated enthalpies (of metal halides, carbonyls and RuO₄), all four methods put the way from the gaseous precursor to the film too far uphill, by a mean 1.6 to 1.9 eV a molecule (47% to 57% of the mean size). Their spread doesn't show this error, and how it's shared among the steps is unknown."], "members": [{"member": "Mo(110)", "rev-vdW-DF2": -0.27, "r²SCAN+rVV10": -0.36, "optB88-vdW": -0.27, "RPBE": -0.16}, {"member": "Mo(111)", "rev-vdW-DF2": -0.37, "r²SCAN+rVV10": -0.31, "optB88-vdW": -0.38, "RPBE": -0.56}, {"member": "Mo(321)", "rev-vdW-DF2": -0.66, "r²SCAN+rVV10": -0.66, "optB88-vdW": -0.67, "RPBE": -0.91}], "agreement": {"margin": 0.05, "all methods but RPBE": {"on_each_member's_sign": {"agree": 3, "disagree": 0}, "on_each_pair's_order": {"agree": 2, "disagree": 0, "too_close_to_tell": 1}}, "all methods": {"on_each_member's_sign": {"agree": 3, "disagree": 0}, "on_each_pair's_order": {"agree": 2, "disagree": 0, "too_close_to_tell": 1}}, "r²SCAN+rVV10 against rev-vdW-DF2": {"on_each_member's_sign": {"agree": 3, "disagree": 0}, "on_each_pair's_order": {"agree": 2, "disagree": 0, "too_close_to_tell": 1}, "mean_difference": -0.01, "mean_absolute_difference_as_percent_of_the_mean_size": 11.5, "mean_absolute_difference_in_changes_between_members_as_percent_of_their_mean_size": 38.5}, "optB88-vdW against rev-vdW-DF2": {"on_each_member's_sign": {"agree": 3, "disagree": 0}, "on_each_pair's_order": {"agree": 3, "disagree": 0}, "mean_difference": -0.00667, "mean_absolute_difference_as_percent_of_the_mean_size": 1.5, "mean_absolute_difference_in_changes_between_members_as_percent_of_their_mean_size": 2.6}, "RPBE against rev-vdW-DF2": {"on_each_member's_sign": {"agree": 3, "disagree": 0}, "on_each_pair's_order": {"agree": 3, "disagree": 0}, "mean_difference": -0.11, "mean_absolute_difference_as_percent_of_the_mean_size": 42.3, "mean_absolute_difference_in_changes_between_members_as_percent_of_their_mean_size": 92.3}}}, {"quantity": "the barrier, as the rise from the reactants to the highest of them, the top and the products, in eV", "methods_and_checks": ["Plane-wave PAW DFT. rev-vdW-DF2 made the structures and vibrations, from starts that learned potentials proposed, and r²SCAN+rVV10, optB88-vdW and RPBE are single points on those structures. optB88-vdW is close kin to rev-vdW-DF2, so their agreement shows little, and RPBE has no dispersion, so it binds large fragments too weakly. A star marks what is adsorbed. Each fragment is alone in its cell on a clean face, where a film that grows is crowded and rough. Energies are electronic, with no zero-point energy unless they say so. Against 15 barriers of small molecules on Ru, Rh, Ir and NiAl, derived from measurements (three are those of functionals that match molecular beams, one of them RPBE), the mean absolute error was 0.41 eV (46% of the mean size) in rev-vdW-DF2, 0.50 (55%) in r²SCAN+rVV10, 0.35 (39%) in optB88-vdW and 0.16 (18%) in RPBE. On average rev-vdW-DF2 put the 7 from the gas 0.56 eV (77%) too low, the 5 splittings on the surface 0.29 eV (31%) too low and the 3 recombinations 0.28 eV (22%) too high. In rev-vdW-DF2, 29 differences between them of over 0.2 eV (0.87 on average) were 58% off, and 86% had the right sign. So rev-vdW-DF2 missed our pass mark (0.2 eV and 25%, with differences under 50% off and 85% right in sign). RPBE met it. Trends between faces are barely tested. No measured case had a halogen, a precursor or a large ligand, or was on Mo or a silicide. In all 26 whole reactions that were checked against tabulated enthalpies (of metal halides, carbonyls and RuO₄), all four methods put the way from the gaseous precursor to the film too far uphill, by a mean 1.6 to 1.9 eV a molecule (47% to 57% of the mean size). Their spread doesn't show this error, and how it's shared among the steps is unknown."], "members": [{"member": "Mo(110)", "note": "On a rigid slab the saddle has no imaginary mode, so its lowest one is left out of the rates. On PET-MAD the molecule broke as it landed in 37 of 112 tries, so it probably also has a faster way to split than this one.", "rev-vdW-DF2": 0.45, "r²SCAN+rVV10": 0.43, "optB88-vdW": 0.42, "RPBE": 0.48}, {"member": "Mo(111)", "note": "On the lowest proposed path DFT found no saddle, and its start relaxed straight to the products. ", "optB88-vdW": 0.25}, {"member": "Mo(321)", "note": "On PET-MAD the molecule broke as it landed in 21 of 112 tries, so it probably also has a faster way to split than this one.", "rev-vdW-DF2": 0.41, "r²SCAN+rVV10": 0.48, "optB88-vdW": 0.34, "RPBE": 0.2}]}]}